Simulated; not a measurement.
{"formula": "Ca5ZnIn4", "space_group": "P4/mmm", "property": "optical response and colour of a metal", "method": {"name": "r²SCAN", "program": "dft", "known_error": "In our tests on 21 metals, its reflectance near 633 nm missed the measured one by 4 percentage points in the median, but by 19 to 28 in copper, TiN and AuAl₂, and in an earlier test by 38 in VN."}, "notes": ["The spectrum is that of independent particles, without local fields or spin–orbit coupling. The free electrons' damping isn't calculated, but taken as 0.1 eV. The transitions between bands are smeared by 0.1 eV, and their lifetimes, which would smooth peaks and dips, are left out.", "A reflectance is a flat surface's at normal incidence, and the colour is that of its mirror reflection in daylight. They and ε are means over polarisations. The film is free-standing and has that mean ε, and the sunlight is AM1.5G. The sphere is far smaller than the wavelength, and a value for a range is a mean over photon energy.", "The lowest plasmon is taken as the first energy at which ε₁ rises through zero with an ε₂ under 2, or under 5 if that zero is sharp. The strongest peak of energy loss can lie far higher. Over 8 eV ε₁ often grazes zero, so the plasmon can be many eV wide, and another zero could have counted. Its energy hasn't been tested against measurement."], "values": {"unscreened_plasma_energy_of_free_electrons_eV": 5.83, "least_unscreened_plasma_energy_over_polarisations_eV": 5.31, "polarisation_of_plasmon_and_onset": "across c", "lowest_plasmon_eV": 11.43, "interband_onset_eV": null, "reflectance_percent": {"450 nm": 58, "550 nm": 57, "633 nm": 62, "650 nm": 63}, "permittivity_at_633_nm": {"ε1": -7.9, "ε2": 12}, "interband_ε2": {"0.5 eV": 32, "0.75 eV": 12, "1 eV": 12, "1.25 eV": 13, "1.5 eV": 17, "2 eV": 11, "3 eV": 7.5, "5 eV": 4.6}, "plasmonic_quality_−ε1/ε2_at_633_nm": 0.67, "colour_CIELAB": {"L*": 81, "a*": 4, "b*": 0, "C*": 4}, "sunlight_absorbed_by_an_opaque_piece_percent": 32, "daylight_through_a_10_nm_film_percent": 36, "width_of_hyperbolic_range_eV": 0.0, "absorption_of_a_small_sphere_in_water_um2_per_um3": {"400 to 700 nm": 25, "700 to 1350 nm": 6.3}, "mean_interband_ε2_from_800_to_2500_nm": 15}, "structure": {"cell": {"a": 3.793, "c": 19.136}, "sites": [["Ca", "1a", 0, 0, 0], ["Ca", "2g", 0, 0, 0.2044], ["Ca", "2g", 0, 0, 0.4082], ["Zn", "1d", 0.5, 0.5, 0.5], ["In", "2h", 0.5, 0.5, 0.1018], ["In", "2h", 0.5, 0.5, 0.3061]], "relaxed_in": "r²SCAN", "starting_structure": "a calculated one from the Alexandria database"}, "ground_state": {"method": "r²SCAN", "program": "dft", "energy_above_hull_meV_per_atom": 18, "magnetic_order": "none"}, "notes_on_the_results": {"notes": ["The free electrons' plasma energy is 5.83 eV (6.1 across c and 5.3 along c). The plasmon is given for light polarised across c, where the crystal conducts best. With the transitions between bands, the lowest plasmon lies at 11.43 eV, where that polarisation's ε₁ rises through zero and ε₂, with the free electrons' part, is 0.19.", "Up to 8 eV, the mean ε₂ of the transitions between bands has local peaks of 17 at 1.5 eV and 2.4 at 7.3 eV. For light polarised across c, the ε₂ of the transitions between bands is already over 1 at 0.3 eV, the lowest energy that is looked at, so no onset is given. A clear window, in which it stays under 1 just above the plasmon, is looked for only where the plasmon lies under 5 eV.", "At 633 nm, depending on the polarisation, it reflects 63% across c and 60% along c, a contrast of 3 points.", "The absorption of a small sphere of it in water has no strong, clear peak between 0.5 and 5 eV, but rises to 110 μm² per μm³ by 5 eV. The sphere's plasmon needs ε₁ near −3.5 and a small ε₂."]}, "run_times": {"this_property": ["r²SCAN single point with independent-particle optics (10 atoms, 256 k-points, 128-point k-mesh for the optics, 163 bands, k·p interpolation between the k-points): 1.8 min on 4 vCPUs (AMD EPYC)."]}}